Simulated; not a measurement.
{"formula": "ZrIrSb", "space_group": "F-43m", "property": "second-order optical susceptibility", "method": {"name": "r²SCAN perturbation theory to third order, for the electrons at low frequency with the ions held", "program": "The DFT code, with our own scripts for the figures over directions", "known_error": "In our tests on 17 crystals with gaps over 1.5 eV in r²SCAN, a main entry was typically 15% from the one measured with infrared light and at worst 3 times it, in NaNO₂, and small entries were far rougher."}, "notes": ["The response has local fields but no excitons, and keeps r²SCAN's own gap, which is about 1.9 eV on its k-mesh, though a mesh can miss the band edges.", "d is half of χ⁽²⁾, in Voigt's notation with x, y and z along a, b and c. Symmetry, and Kleinman's at low frequency, gives the entries that aren't listed, and all change sign in the inverted crystal.", "A powder's d is Kurtz and Perry's root mean square over orientations, which ignores phase matching. The largest d is a size, without its sign.", "A direction in square brackets is a lattice vector's.", "The values leave out spin–orbit coupling.", "The remaining notes are on the crystal's structure and ground state.", "The gap in r²SCAN is typically 20 to 30% too narrow, by our tests.", "With spin–orbit coupling a gap in r²SCAN is usually too narrow, so it needn't be nearer the real one than the gap without."], "structure": {"cell": {"a": 6.33}, "sites": [["Zr", "4a", 0, 0, 0], ["Ir", "4c", 0.25, 0.25, 0.25], ["Sb", "4b", 0.5, 0.5, 0.5]], "relaxed_in": "r²SCAN", "starting_structure": "a calculated one, made by putting other elements into a structure from the Materials Project or the Crystallography Open Database and relaxing it with the learned potential PET-OMat"}, "values": {"powder_d_pm_per_V": 45.0, "largest_d_with_pump_and_harmonic_polarised_alike_pm_per_V": 61.5, "light_polarised_for_that_d": "along [111]", "d_pm_per_V": {"d14": -53.2}, "refractive_index": 3.832, "miller_ratio_pm_per_V": 0.018}, "ground_state": {"method": "r²SCAN", "program": "dft", "energy_above_hull_meV_per_atom": 0, "magnetic_order": "none"}, "notes_on_the_results": {"notes": ["Miller's ratio is the powder's d over the cube of the mean linear susceptibility. The run bounds its own numerical error at 0.08 pm/V in an entry of d."]}, "run_times": {"this_property": ["r²SCAN DFPT Raman tensors and χ⁽²⁾ with their ground state (3 atoms, 5×5×5 k-mesh, 8×8×8 k-mesh for the density and further k-points of its own for the field's response): 29 s on 16 vCPUs (AMD EPYC)."]}}